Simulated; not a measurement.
{"formula": "In2GeS4", "space_group": "Pnma", "property": "doping limits", "method": {"name": "r²SCAN supercells of the charged native defects, at one k-point, corrected for their size, and set against HSE06's band edges", "program": "VASP 6.6.1, with our DFT code for the band edges and the permittivity, and pydefect 0.10.1 for the correction", "known_error": "Where two crystals' limits differed by 0.75 eV or more, the one with the lower value had reached the higher measured carrier density in 26 of 26 p-type pairs, mostly against three oxides, and 36 of 47 n-type ones, and in wide gaps the limits can be too hopeful by 0.7 eV or more."}, "notes": ["The limits are from vacancies of In, Ge and S; interstitial In, Ge and S; the antisites S on Ge, S on In, Ge on In, In on S, In on Ge and Ge on S. Of the sites of S, only three were calculated. Net charges are in brackets, with any spin. With its electrons paired, each is taken at its usual charges, or, if it has none, at growing charges of both signs, up to one that is too great for it, and beyond 4 only as far as its ions' full charges lead. Unpaired electrons are tried where one of those states has a level for them. A listed state needn't be the defect's stable one anywhere in the gap, and at a high charge may include carriers that the host traps beside it. The supercell has 84 atoms, and its images lie 11.7 Å apart. There, at one mean-value k-point, away from Γ, VASP relaxed 82 defect structures with PBEsol, and then, with r²SCAN, each defect's best at each charge that it held. A relaxation stops, often at its first step in the second functional, once it is predicted to gain under 4 meV more in the first or 8 meV in the second, and that gain is counted. One that runs out of steps may have up to 50 meV left. The size correction (after Kumagai and Oba) uses a static permittivity of 13 to 21 by axis.", "A limit is the Fermi level at which the first of these native defects costs nothing, and says nothing of whether a dopant dissolves or is shallow."], "values": {"host_band_gap_eV": 1.29, "p_type_limit_above_valence_band_eV": 0.12, "n_type_limit_below_conduction_band_eV": 0.18, "growth_for_these_limits": "the only one that competing phases leave"}, "structure": {"cell": {"a": 12.707, "b": 3.891, "c": 12.839}, "sites": [["In", "4c", 0.0711, 0.25, 0.0955], ["In", "4c", 0.1247, 0.25, 0.6371], ["Ge", "4c", 0.3189, 0.25, 0.8662], ["S", "4c", 0.0889, 0.25, 0.4478], ["S", "4c", 0.265, 0.25, 0.1877], ["S", "4c", 0.3803, 0.25, 0.4741], ["S", "4c", 0.4673, 0.25, 0.7421]], "relaxed_in": "r²SCAN", "starting_structure": "a guess, made by putting other elements into another crystal's structure, and relaxing or resizing it with learned potentials"}, "ground_state": {"method": "r²SCAN", "program": "our DFT code", "energy_above_hull_meV_per_atom": 43, "magnetic_order": "none"}, "notes_on_the_results": {"notes": ["Aligned by the mean electrostatic potential, HSE06's valence-band top lies 0.27 eV below r²SCAN's, and its conduction-band bottom 0.13 eV above r²SCAN's, whose gap is 0.90 eV with the supercell's settings. The chemical potentials are bounded by the crystal's competing phases, calculated in our DFT code with r²SCAN at 0 K. Any lower form of its own formula is ignored. These energies put the crystal 43 meV per atom above its competing phases of other formulas, so it is taken as level with them, which narrows the chemical potentials' range or fixes them.", "p-type limit: 0.12 eV, counted from the valence-band top into the gap. With the Fermi level there, Ge on In (+) costs nothing. By HSE06's edges that is too near the edge to tell whether p-type doping is hindered. This is with chemical potentials, counted from the elements at 0 K, of −1.01 eV for In, 0.00 eV for Ge and −0.60 eV for S, in equilibrium with elemental Ge, solid GeS₂ from the Materials Project and solid In₂S₃ from the Materials Project.", "In that growth, with the Fermi level at the valence-band top, the formation energies, in the order in which the donors would pin it, are −0.12 eV for Ge on In (+), 0.00 eV for In on S (3+), 0.01 eV for interstitial Ge (2+), 0.02 eV for interstitial In (3+), 0.05 eV for In on Ge (+), 0.24 eV for interstitial Ge (4+), 0.13 eV for the S vacancy (2+), 0.38 eV for interstitial Ge (3+, spin 1/2), 0.80 eV for In on S (2+, spin 1/2), 1.01 eV for interstitial In (2+, spin 1/2), 1.64 eV for S on Ge (2+), 1.70 eV for In on S (+), 1.85 eV for interstitial In (+) and 2.45 eV for S on In (+). Where a defect costs more at a greater charge, by these energies it never takes that charge with the Fermi level in the gap. Ge on In (+) has 4 S at 2.25 to 2.30 Å, where In had 4 S at 2.47 to 2.53 Å.", "n-type limit: 0.18 eV, counted from the conduction-band bottom into the gap. With the Fermi level there, the Ge vacancy (2−) costs nothing. By HSE06's edges that is too near the edge to tell whether n-type doping is hindered. This is in the same growth.", "In that growth, with the Fermi level at the conduction-band bottom, the formation energies, in the order in which the acceptors would pin it, are −0.36 eV for the Ge vacancy (2−), −0.34 eV for the In vacancy (3−), 0.18 eV for Ge on In (−), 0.65 eV for the In vacancy (2−, spin 1/2), 0.40 eV for In on Ge (−), 0.93 eV for the S vacancy (2−), 1.02 eV for Ge on S (2−), 0.76 eV for the Ge vacancy (−, spin 1/2), 3.04 eV for In on S (3−), 2.15 eV for interstitial S (2−), 2.79 eV for In on S (2−, spin 1/2), 1.63 eV for Ge on S (−, spin 1/2) and 2.46 eV for In on S (−). Where a defect costs more at a greater charge, by these energies it never takes that charge with the Fermi level in the gap. Around the Ge vacancy (2−), its 3 nearest S (at first 2.47 to 2.50 Å away) move about 0.1 Å outwards.", "S on In (3+), S on In (2+), In on S (5+) and In on S (4+) are left out, since each doesn't hold that charge here, and takes electrons from the valence band or from distant atoms. The S vacancy (−) and interstitial S (−) are left out, since each doesn't hold that charge here, and gives electrons to the conduction band or to distant atoms. Whether a defect holds a charge was tested only in PBEsol or r²SCAN, so a state that is left out might be held with the Fermi level between r²SCAN's band edge and HSE06's. The p-type limit lies beyond r²SCAN's own band edge, so such a state could pin the Fermi level sooner. A hole or an electron in a wide orbital that is made of a band's own states is taken to move with that band's edge from r²SCAN to HSE06. The formation energies above include that change, which is 0.27 eV for interstitial Ge (3+, spin 1/2), 0.13 eV for interstitial In (2+, spin 1/2), 0.27 eV for the Ge vacancy (−, spin 1/2) and 0.27 eV for the In vacancy (2−, spin 1/2).", "The remaining notes are on the crystal's structure and ground state.", "At its size, the gap in r²SCAN is typically 20 to 40% too narrow, by our tests, and can be under half the real one."]}, "run_times": {"this_property": ["Our DFT code, r²SCAN single point (28 atoms, 20 k-points): 21 s on 4 vCPUs (AMD EPYC).", "Our DFT code, HSE06 single point (28 atoms, 24 k-points): 3.4 min on 32 vCPUs (AMD EPYC).", "Our DFT code, r²SCAN single point with band energies (28 atoms, 32 k-points, bands at 4 k-points): 24 s on 4 vCPUs (AMD EPYC).", "Our DFT code, r²SCAN DFPT Γ-point phonons, permittivity and Born charges with their ground state (28 atoms, 40 k-points, 176-point k-mesh for the density and further k-points of its own for the field's response): 5.3 min on 16 vCPUs (AMD EPYC).", "pydefect, finite-size charge corrections, 111 runs: 2 to 5 s each on 4 vCPUs, summing to 4.8 min.", "Its runs, timed or not, include those on the perfect crystal, and any on an element, but not those behind its hull of competing phases."]}}